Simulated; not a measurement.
{"formula": "CaPt4Zn8", "space_group": "I4/mmm", "property": "relaxed structure and formation energy", "method": {"name": "r²SCAN", "program": "our DFT code", "known_error": "On alloys and other crystals with few anions or none in our tests, it missed measured formation enthalpies by 0.05 eV per atom and volumes by 1.5% on average. Its competing phases and elements may have used any of our builds. Put on one zero, their energies agreed within 0.13 meV per atom in nine of ten, but about one magnetic run in fifty ended in another state."}, "notes": ["A learned potential took the relaxation's first steps, and DFT finished it. No distortion of lower symmetry was looked for, except any that an order of spins or orbitals brings, so the crystal may be unstable against one.", "The values with spin–orbit coupling rest on a further run, with no atom moved. All the others leave it out. In our tests on six compounds, our DFT code and VASP differed by 0.01 eV per atom on average in the coupling's effect on the formation energy.", "The hull is built from a list of measured and predicted phases of these elements, in the same method. Most of those were relaxed by a learned potential and then loosely by DFT, which in a few left the potential's cell as it was.", "In our tests the cohesive energies of 22 transition metals missed by 0.4 eV per atom on average, and a compound carries its elements' errors in proportion.", "The states at the Fermi level are averaged over about 0.1 eV.", "A label such as Zn1 counts that element's sites, in the structure's order.", "The formation energy is relative to fcc Ca, fcc Pt and hcp Zn.", "Our list of phases has no other structure of this formula, so none was compared."], "structure": {"cell": {"a": 8.692, "c": 5.477}, "sites": [["Ca", "2a", 0, 0, 0], ["Pt", "8f", 0.25, 0.25, 0.25], ["Zn", "8i", 0.3436, 0, 0], ["Zn", "8j", 0.2769, 0.5, 0]], "relaxed_in": "r²SCAN", "before_relaxation": {"source": "a calculated one from the Alexandria database", "space_group": "I4/mmm", "cell": {"a": 8.81, "c": 5.52}, "sites": [["Ca", "2a", 0, 0, 0], ["Pt", "8f", 0.25, 0.25, 0.25], ["Zn", "8i", 0.3432, 0, 0], ["Zn", "8j", 0.279, 0.5, 0]]}}, "values": {"formation_energy_eV_per_atom": -0.553, "energy_above_hull_meV_per_atom": 37, "cohesive_energy_eV_per_atom": 3.37, "band_gap_eV": 0.0, "states_at_fermi_level_per_eV_per_atom": 0.33, "unenhanced_sommerfeld_coefficient_mJ_per_K2_per_mol_of_atoms": 0.79, "density_g_per_cm3": 10.78, "volume_Å3_per_atom": 15.92, "magnetic_order": "none", "formation_energy_with_spin_orbit_eV_per_atom": -0.535, "band_gap_with_spin_orbit_eV": 0.0, "states_at_fermi_level_with_spin_orbit_per_eV_per_atom": 0.34, "dimensions_of_bonding": 3, "is_polar": false, "nearest_neighbours_Å": {"Pt–Zn": 2.58, "Ca–Zn": 2.99}, "neighbours": {"Ca": "12 Zn (4 at 2.99 and 8 at 3.36 Å) and 8 Pt at 3.36 Å", "Pt": "8 Zn (4 at 2.58 and 4 at 2.69 Å), 2 Pt at 2.74 Å and 2 Ca at 3.36 Å [icosahedron]", "Zn1": "4 Pt at 2.69 Å, 5 Zn (1 at 2.72, 2 at 2.76 and 2 at 2.93 Å) and 1 Ca at 2.99 Å", "Zn2": "4 Pt at 2.58 Å, 6 Zn (2 at 2.74, 2 at 2.76 and 2 at 2.93 Å) and 2 Ca at 3.36 Å [distorted icosahedron]"}, "lowest_mixture_of_other_formulas": [{"formula": "CaPt2Zn3", "space_group": "P6/mmm", "share_of_atoms": 0.462, "formation_energy_eV_per_atom": -0.729, "structure_is_by_analogy": true}, {"formula": "PtZn3", "space_group": "I4/mmm", "share_of_atoms": 0.308, "formation_energy_eV_per_atom": -0.441, "structure_is_from": "the Materials Project"}, {"formula": "PtZn2", "space_group": "Cmcm", "share_of_atoms": 0.231, "formation_energy_eV_per_atom": -0.512, "structure_is_from": "Alexandria"}], "energy_above_that_mixture_meV_per_atom": 37}, "notes_on_the_results": {"notes": ["The relaxed crystal is itself among the listed phases, one from Alexandria.", "No lower state came from starting with parallel or opposed spins."]}, "run_times": {"relaxation_and_ground_state": ["The learned potential PET-MAD, first guess at the structure, which DFT may not use (13 atoms): 16 s on 4 vCPUs (AMD EPYC).", "Our DFT code, r²SCAN single point, 8 runs (13 atoms): from 12 s (192 k-points, light settings) to 25 s (500 k-points) on 4 vCPUs (AMD EPYC), summing to 2.5 min.", "Our DFT code, r²SCAN single point, 4 runs (spin-polarised, light settings): from 11 s (13 atoms, 160 k-points) to 30 s (26 atoms, 96 k-points) on 16 vCPUs (AMD EPYC), summing to 74 s.", "Our DFT code, r²SCAN relaxation (13 atoms, 180 k-points, 5 steps): 12 s on 16 vCPUs (AMD EPYC).", "Our DFT code, r²SCAN single point with band energies (13 atoms, 256 k-points, bands at 139 k-points): 16 s on 16 vCPUs (AMD EPYC).", "Our DFT code, r²SCAN single point with density of states (13 atoms, 6×6×6 k-mesh, 12×12×12 k-mesh for the density of states): 7 s on 16 vCPUs (AMD EPYC).", "Our DFT code, r²SCAN+SOC single point with density of states (13 atoms, 6×6×6 k-mesh, 12×12×12 k-mesh for the density of states): 41 s on 16 vCPUs (AMD EPYC).", "Together these used 51 vCPU-minutes."]}}